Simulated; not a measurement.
{"formula": "Sc2NiRh", "space_group": "P4/mmm", "property": "plasma frequency and Fermi velocity", "method": {"name": "r²SCAN", "program": "The DFT code and BoltzTraP2 26.3.1", "known_error": "In our tests on 28 metals, its plasma frequencies missed the measured ones by 13% in the median and were mostly too high, most of all in the magnets Fe and FeSn, at 1.7 and 2.6 times the measured."}, "notes": ["BoltzTraP2 interpolated the bands from 288 irreducible k-points. The sums over the Fermi surface are at 300 K, without spin–orbit coupling. The plasma frequency is Drude's, unscreened. All electrons are taken to have one mean free path λ, which isn't calculated. Correlations that make electrons heavier are left out."], "values": {"plasma_frequency_eV": 5.21, "rms_fermi_velocity_1e5_m_per_s": 5.75, "resistivity_times_mean_free_path_1e-16_ohm_m2": 10.8, "lowest_plasma_frequency_eV": 4.56, "highest_plasma_frequency_eV": 6.32, "resistivity_times_mean_free_path_along_best_axis_1e-16_ohm_m2": 8.02, "resistivity_times_mean_free_path_along_worst_axis_1e-16_ohm_m2": 13.1}, "structure": {"cell": {"a": 3.167, "c": 6.415}, "sites": [["Sc", "2g", 0, 0, 0.2451], ["Ni", "1c", 0.5, 0.5, 0], ["Rh", "1d", 0.5, 0.5, 0.5]], "relaxed_in": "r²SCAN", "starting_structure": "a calculated one from the Alexandria database"}, "ground_state": {"method": "r²SCAN", "program": "dft", "energy_above_hull_meV_per_atom": 10, "magnetic_order": "none"}, "notes_on_the_results": {"notes": ["The plasma frequency is 4.56 eV in the ab plane and 6.32 along c, with a root mean square of 5.21. On their own k-mesh, these sums have 0.51 states per eV and atom at the Fermi level.", "The resistivity times λ is 13.1 × 10⁻¹⁶ Ω m² in the ab plane and 8.02 along c, with a harmonic mean of 10.8."]}, "run_times": {"this_property": ["r²SCAN single point with band energies, 3 runs (4 atoms, 648 k-points): from 10 s (bands at 126 k-points) to 18 s (bands at 320 k-points) on 4 vCPUs (AMD EPYC), summing to 40 s.", "BoltzTraP2, band interpolation and Boltzmann transport, 2 runs (4 atoms, 4 bands): 9 s (288 irreducible k-points) and 10 s (126 irreducible k-points) on 4 vCPUs (AMD EPYC).", "Together these used 3.9 vCPU-minutes."]}}